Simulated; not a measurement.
{"formula": "SrLa4Te6", "space_group": "Cmcm", "property": "relaxed structure and formation energy", "method": {"name": "r²SCAN+rVV10", "program": "dft"}, "notes": ["The values with spin–orbit coupling rest on a further run, with no atom moved. All the others leave it out.", "The hull is built from a list of measured and predicted phases of these elements, in the same method. Most of those were relaxed by a learned potential and then loosely by DFT, which in a few left the potential's cell as it was.", "The states at the Fermi level are averaged over about 0.1 eV.", "A label such as La1 counts that element's sites, in the structure's order.", "The formation energy is relative to fcc Sr (ferromagnetic in r²SCAN+rVV10, unlike the real metal; the moments lower that metal by about 8 meV per Sr atom), double hcp La and trigonal Te.", "Our list of phases has no other structure of this formula, so none was compared."], "structure": {"cell": {"a": 4.552, "b": 15.012, "c": 23.332}, "sites": [["Sr", "4c", 0, 0.1606, 0.25], ["La", "8f", 0, 0.0895, 0.6294], ["La", "8f", 0, 0.3606, 0.5395], ["Te", "4a", 0, 0, 0], ["Te", "4c", 0, 0.8182, 0.25], ["Te", "8f", 0, 0.2704, 0.0893], ["Te", "8f", 0, 0.4498, 0.665]], "relaxed_in": "r²SCAN+rVV10", "before_relaxation": {"source": "a guess, made by putting other elements into a known structure and scaling its cell", "space_group": "Cmcm", "cell": {"a": 4.591, "b": 15.004, "c": 23.494}, "sites": [["Sr", "4c", 0, 0.1615, 0.25], ["La", "8f", 0, 0.0918, 0.627], ["La", "8f", 0, 0.3614, 0.5391], ["Te", "4a", 0, 0, 0], ["Te", "4c", 0, 0.8308, 0.25], ["Te", "8f", 0, 0.2686, 0.0881], ["Te", "8f", 0, 0.4544, 0.6615]]}}, "values": {"formation_energy_eV_per_atom": -1.852, "energy_above_hull_meV_per_atom": 45, "cohesive_energy_eV_per_atom": 4.93, "band_gap_eV": 0.0, "states_at_fermi_level_per_eV_per_atom": 0.36, "unenhanced_sommerfeld_coefficient_mJ_per_K2_per_mol_of_atoms": 0.85, "density_g_per_cm3": 5.87, "volume_Å3_per_atom": 36.24, "magnetic_order": "none", "formation_energy_with_spin_orbit_eV_per_atom": -1.846, "band_gap_with_spin_orbit_eV": 0.0, "states_at_fermi_level_with_spin_orbit_per_eV_per_atom": 0.36, "dimensions_of_bonding": 3, "is_polar": false, "nearest_neighbours_Å": {"La–Te": 3.14, "Sr–Te": 3.28}, "neighbours": {"Sr": "8 Te (2 at 3.28, 4 at 3.44 and 2 at 4.10 Å)", "La1 and La2": "6 Te at 3.14 to 3.31 Å [LaTe₆ octahedron, angles 86 to 94°]", "Te1": "6 La (4 at 3.23 and 2 at 3.31 Å)", "Te2": "2 La at 3.14 Å and 2 Sr at 3.28 Å", "Te3": "5 La (2 at 3.22, 2 at 3.24 and 1 at 3.30 Å) and 1 Sr at 4.10 Å", "Te4": "3 La (2 at 3.20 and 1 at 3.22 Å) and 2 Sr at 3.44 Å"}, "lowest_mixture_of_other_formulas": [{"formula": "La2Te3", "space_group": "Pnma", "share_of_atoms": 0.455, "formation_energy_eV_per_atom": -1.885, "structure_is_by_analogy": true}, {"formula": "LaTe", "space_group": "Fm-3m", "share_of_atoms": 0.364, "formation_energy_eV_per_atom": -1.842, "structure_is_from": "the Materials Project"}, {"formula": "SrTe", "space_group": "Fm-3m", "share_of_atoms": 0.182, "formation_energy_eV_per_atom": -2.04, "structure_is_from": "the Materials Project"}], "energy_above_that_mixture_meV_per_atom": 45}, "notes_on_the_results": {"notes": ["DFT reaches this structure both by itself and after a learned potential has taken the relaxation's first steps. No distortion of lower symmetry was looked for, except any that an order of spins or orbitals brings, so the crystal may be unstable against one.", "Through its 8 Te, Sr shares faces with 2 Sr, edges with 10 La, and corners with 6 La. Through its 6 Te, La1 shares edges with 3 Sr and 7 La, and corners with 2 Sr and 4 La (La–Te–La 128 to 180°). Through its 6 Te, La2 shares edges with 2 Sr and 10 La, and corners with 1 Sr and 4 La (La–Te–La 175 to 180°).", "No lower state came from starting with parallel or opposed spins. The first, coarse run had moments, which died in the relaxation."], "on_the_method": {"known_error": "On compounds with a large volume per atom in our tests, it missed measured formation enthalpies by 0.06 eV per atom and volumes by 1.7% on average. Its competing phases and elements may have used any of our builds. Put on one zero, their energies agreed within 0.13 meV per atom in nine of ten, but about one magnetic run in fifty ended in another state."}}, "run_times": {"relaxation_and_ground_state": ["The learned potential PET-MAD, first guess at the structure, which DFT may not use (22 atoms): 8 s on 4 vCPUs (AMD EPYC).", "r²SCAN+rVV10 single point, 12 runs: from 13 s (22 atoms, 15 k-points, spin-polarised) to 75 s (44 atoms, 24 k-points, spin-polarised, light settings) on 16 vCPUs (Intel Xeon), summing to 5.8 min.", "r²SCAN+rVV10 relaxation, 5 runs (22 atoms): from 38 s (24 k-points, spin-polarised, 5 steps) to 1.8 min (48 k-points, spin-polarised, 7 steps) on 16 vCPUs (Intel Xeon), summing to 5.7 min.", "r²SCAN+rVV10 single point with band energies (22 atoms, 54 k-points, bands at 86 k-points): 73 s on 16 vCPUs (Intel Xeon).", "r²SCAN+rVV10 single point with density of states (22 atoms, 40 k-points, 320-point k-mesh for the density of states): 38 s on 16 vCPUs (Intel Xeon).", "r²SCAN+rVV10+SOC single point with density of states (22 atoms, 40 k-points, 320-point k-mesh for the density of states): 3.7 min on 16 vCPUs (Intel Xeon).", "Together these used 4.5 vCPU-hours."]}}